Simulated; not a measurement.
{"formula": "Mg5Sn6", "space_group": "Immm", "property": "Mössbauer parameters", "of": {"nucleus": "119Sn"}, "method": {"name": "r²SCAN", "program": "dft", "known_error": "In our tests its isomer shifts missed 27 measured ones by 0.12 mm/s on average, and its splittings were typically a quarter off, and too large for tin(II)."}, "notes": ["The parameters are for atoms at rest. Velocities are for the γ ray of 23.87 keV. The splitting has the sign of eQVzz, for the excited level's tabulated quadrupole moment Q of −132 mb (Stone, IAEA, INDC(NDS)-0833, 2021). A site's number counts its element's sites in the structure's order.", "The isomer shift is against CaSnO₃ or SnO₂, from the density at the nucleus by a straight line that is fitted to the measured shifts of 27 sites. How well it ranks similar crystals hasn't been tested.", "Spin–orbit coupling is left out, which can move the gradients at and beside Sn. In our tests it moved some heavy elements' by next to nothing, and Bi's in Bi₂Se₃ by over half.", "Where the asymmetry is near 1, the signs and Vzz's axis say little.", "The remaining notes are on the crystal's structure and ground state.", "r²SCAN puts grey tin, the reference for Sn, about 0.1 eV per atom too far below white tin, the metal (against the real difference in Mehl et al., arXiv:2010.07168). So a metal's formation energy can be about 0.1 eV too high for each Sn atom, as our fit to measured intermetallics also finds, with a wide scatter. That changes its energy above the hull only where elemental Sn is a competing phase."], "caution": "The crystal's structure or ground state is in some doubt; see the notes after the results.", "values": {"sites": {"Sn1": {"isomer_shift_mm_per_s": 2.71, "quadrupole_splitting_mm_per_s": -0.58, "Vzz_1e21_V_per_m2": 6.09, "asymmetry": 0.95, "Vzz_axis": "along a"}, "Sn2": {"isomer_shift_mm_per_s": 2.53, "quadrupole_splitting_mm_per_s": -0.43, "Vzz_1e21_V_per_m2": 4.87, "asymmetry": 0.64, "Vzz_axis": "at 87° to its shortest bond (to Mg)"}}, "mean_isomer_shift_mm_per_s": 2.59}, "structure": {"cell": {"a": 5.051, "b": 6.928, "c": 15.48}, "sites": [["Mg", "2a", 0, 0, 0], ["Mg", "4i", 0, 0, 0.3179], ["Mg", "4j", 0.5, 0, 0.1664], ["Sn", "4h", 0, 0.2254, 0.5], ["Sn", "8l", 0, 0.261, 0.1551]], "relaxed_in": "r²SCAN", "starting_structure": "a calculated one from the Alexandria database"}, "ground_state": {"method": "r²SCAN", "program": "dft", "energy_above_hull_meV_per_atom": 152, "magnetic_order": "none"}, "notes_on_the_results": {"notes": ["At Sn1, a coarser mesh of k-points changes the quadrupole splitting by 0.05 mm/s.", "At Sn2, a coarser mesh of k-points changes the quadrupole splitting by 0.02 mm/s.", "By Löwdin's projections, Sn1's valence shell holds 1.79 s and 2.93 p electrons, of which the p orbital along the axis of Vzz holds 0.89 electrons, and the two across it 1.02 each on average; Sn2's valence shell holds 1.79 s and 3.29 p electrons, of which the p orbital along the axis of Vzz holds 1.01 electrons, and the two across it 1.14 each on average. These counts move charge from anions to cations, so they compare only between sites with like neighbours, and to about 0.03 electron. In our tests an imbalance of under 0.2 electron followed the gradient poorly. In a few test crystals an s electron was worth about +3.6 mm/s of shift, and a p electron −0.4.", "The remaining notes are on the crystal's structure and ground state.", "The crystal's relaxation began in space group C2/m with 11 atoms in the primitive cell, and ended within 0.03 Å of the higher symmetry of space group Immm.", "Started from a learned potential's guess instead, DFT relaxes the crystal into another form, with space group Immm and 24.65 Å³ per atom, which is 31 meV per atom lower, and which the energy above the hull doesn't count."]}, "run_times": {"this_property": ["r²SCAN single point with electric field gradients (11 atoms, 960 k-points): 14 s on 16 vCPUs (AMD EPYC).", "r²SCAN single point with electric field gradients (11 atoms, 320 k-points): 25 s on 4 vCPUs (AMD EPYC).", "r²SCAN single point (11 atoms, 320 k-points): 27 s on 4 vCPUs (AMD EPYC).", "Together these used 7.2 vCPU-minutes."]}}